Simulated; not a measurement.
{"film": "amorphous In–Ga–Zn oxide (In:Ga:Zn = 3:1:1)", "defect": "one added H", "method": "Plane-wave PAW DFT in VASP 6.6.1, with the potentials In_d, Ga_d_GW, Zn, O and H, at 450 eV, in a periodic amorphous cell of about 72 metal atoms, made self-consistent at the one k-point (¼, ¼, ¼). Each run begins with a rough one in PBEsol, which in a charged cell gives a BRMIX warning, as it starts from neutral atoms. Every run is a single point at a structure that r²SCAN relaxed in our DFT code, in a cell that a learned potential had quenched. A defect's structure is a minimum from a search about one site. It needn't be the lowest there, nor its charge the stable one. The cell has one defect for about 100 O, and a uniform background cancels any charge. Its O are matched to the perfect film's by the least movement, which also names any vacant site, and a distance from the defect is from the nearest of that site and its H. r²SCAN and LAK are meta-GGAs, and HSE06 is a screened hybrid. A shift is a core electron's binding energy, as XPS sees it, less its element's mean in the perfect cell. An initial-state shift has no hole, and is that of the depth of r²SCAN's 1s level, for the metals too. A shift with the hole comes from the cost in total energy of taking an electron from one atom's O 1s, In 3d, Ga 2p or Zn 2p shell and out of the cell, while the valence electrons relax, without spin, and the atoms and the other core electrons are held. That cost less the 1s level's depth is set against its mean over eight O, or two atoms of that metal, drawn at random from the perfect cell, and the difference is added to the initial-state shift. A defect's cell is aligned with the perfect one on the levels of the half of the atoms that lie furthest from the defect. The atoms described are any hydroxyl's O, the nearest metal to any H on metal and, where electrons are trapped, the nearby metal or pair of metals whose spheres gain most s electrons in r²SCAN. Beside an H, those must also match the metals that hold the electrons in our DFT code. If that leaves no O or no metal, the most changed one is added, which is that within 4 Å whose 1s level the defect moves most, up or down. In, Ga and Zn count as bonded to O within 2.65, 2.35 and 2.5 Å, and to H within 2.45, 2.2 and 2.25, and H to O within 1.3.", "film's_making": "The film is modelled by 8 cubic, periodic and stoichiometric cells of 168 atoms, with no surface and no hydrogen of their own. A learned potential cooled each from a melt, at 10 K/ps from 1,900 to 700 K, at no pressure. r²SCAN relaxed the cells to zero pressure, though a cube keeps a shear stress of about 1 GPa, and aged them: it put a vacancy (neutral, and +2) or a proton at each O, or a hydride beside each metal atom, relaxed, undid that and relaxed again, and kept any form that was over 0.04 eV lower with no O–O or metal–metal bond. A wider search can still find lower ones. A sputtered or ALD film isn't made so, and its structure may differ.", "known_errors": "An initial-state shift can have the wrong sign beside a defect: in our first 450 or so defects, r²SCAN's hole added 0.4 to 1.0 eV at a hydroxyl, and took 0.3 to 1.0 eV from a metal with trapped electrons, 0.2 ± 0.1 from a hydride's metal and 0.1 ± 0.2 from an O beside a vacancy. Beside a charged defect that was alone, with no free carriers, the shifts would be roughly 0.2 eV higher for each positive charge and lower for each negative one, which can be 100% of them, and that isn't added. The few drawn atoms leave the zero of the shifts with a hole unsure by about 0.04 eV, or 8% of a shift of 0.5 eV. In five defects' cells, a cutoff of 600 eV or four k-points moved r²SCAN's shifts by at most 0.01 eV, or 2% of their mean size. Between gases, such shifts were within about 5% of those of PySCF with all electrons, though each metal had only two or three gases. No larger cell was tried, and no second code has repeated a film.", "lab_check": "Against hydroxyls' measured O 1s shifts in eight crystalline hydroxides and oxyhydroxides, r²SCAN's were 14% (0.16 eV) off on average, mostly too small, which passes our bar of 25%. LAK's and HSE06's were 12% off. In amorphous InGaZnO₄, ZnGa₂O₄ and ZnAl₂O₄, seven separations of O 1s from a metal's line, less the same in that metal's own oxide, were 92% (0.23 eV) off in r²SCAN, which misses that bar, though the sources themselves scatter by 0.1 to 0.3 eV. The shifts of metal–metal bonds in GaSe and InSe had the right sign and were 33% too small, but are too few for a test. No shift at a vacancy or a hydride was checked.", "series": "XPS shifts: added H atoms in amorphous In–Ga–Zn oxide (In:Ga:Zn = 3:1:1)", "cell": {"name": "cell 6, site 158", "atoms_with_no_defect": "In42 Ga14 Zn14 O98", "side_Å": 13.04, "film's_density_g/cm³": 6.27}, "charge": "+1", "hydrogen_is": "a hydroxyl", "atoms_within_4_Å_of_the_defect_or_described_below,_by_their_numbers_in_this_cell,_xyz_in_Å": "H 168: 0.00 0.00 0.00; O 90: 0.99 0.10 -0.01; O 97: -1.74 -0.08 0.03; In 6: 1.41 0.92 -1.99; O 156: -0.23 -0.35 -2.58; Ga 48: -1.81 -1.58 1.13; In 39: 1.61 1.92 1.11; O 79: -0.34 -1.53 2.30; In 10: 2.20 -1.41 1.27; In 4: -2.02 -1.22 -1.83; O 144: -1.32 -2.68 -0.29; O 118: 1.84 0.31 2.48; In 17: -2.56 1.59 1.03; O 140: 1.43 2.83 -0.74; In 12: -0.16 0.46 3.28; O 158: 0.03 2.41 2.37; Zn 64: 0.40 -3.41 -0.74; O 129: -2.19 0.64 2.80; O 148: 3.01 -0.66 -1.94; O 122: 2.12 -3.04 -0.05; O 162: -2.12 3.06 -0.27; O 121: -0.04 2.30 -3.00", "atoms": [{"line": "O 1s of atom 90", "is": "a hydroxyl's O", "neighbours_(and_how_many_O_each_metal_has)": "In at 2.18 Å (6 O), In at 2.23 Å (5 O), In at 2.32 Å (5 O); H at 0.998 Å", "from_the_defect_Å": 1.0, "in_the_perfect_film": "In at 2.06 Å (6 O), In at 2.07 Å (5 O), In at 2.14 Å (5 O)", "moved_from_there_Å": 0.25, "initial-state_shift_in_r²SCAN_eV": 1.17, "of_which_the_change_from_the_perfect_film_eV": 1.46, "shift_with_the_hole_eV": {"r²SCAN": 1.7, "LAK": 1.84, "HSE06": 1.74}}, {"line": "In 3d of atom 39", "is": "the most changed metal within 4 Å", "neighbours": "O at 2.07, 2.08, 2.10, 2.13 and 2.23 Å; nearest metal Zn at 3.05 Å", "from_the_defect_Å": 2.74, "in_the_perfect_film": "O at 2.07, 2.09, 2.10, 2.12 and 2.20 Å; nearest metal Zn at 3.06 Å", "moved_from_there_Å": 0.03, "initial-state_shift_in_r²SCAN_eV": 0.45, "of_which_the_change_from_the_perfect_film_eV": 0.54, "shift_with_the_hole_eV": {"r²SCAN": 0.49, "LAK": 0.49, "HSE06": 0.53}}], "other_atoms_within_4_Å": {"columns": "the atom (and its neighbours), its distance from the defect in Å, its initial-state shift in r²SCAN, and the change in that from the perfect film, in eV", "rows": ["O 97 (In2Ga) 1.75 0.25 0.42", "In 6 (6 O) 2.60 0.35 0.20", "O 156 (In4) 2.62 -0.05 0.06", "Ga 48 (4 O) 2.65 0.32 0.29", "O 79 (InGa2) 2.78 0.99 0.22", "In 10 (5 O) 2.91 0.27 0.38", "In 4 (6 O) 2.99 0.16 0.19", "O 144 (In2GaZn) 3.00 0.62 0.11", "O 118 (In3Zn) 3.11 0.60 0.53", "In 17 (4 O) 3.18 0.17 0.24", "O 140 (In4) 3.26 0.43 0.32", "In 12 (5 O) 3.32 0.46 0.29", "O 158 (In2Ga) 3.39 0.53 0.30", "Zn 64 (4 O) 3.51 0.30 0.10", "O 129 (In3) 3.61 0.32 0.10", "O 148 (In4) 3.64 -0.03 0.19", "O 122 (In3Zn) 3.71 0.07 0.12", "O 162 (In3) 3.73 -0.08 0.23", "O 121 (In3Zn) 3.78 0.10 0.05"]}, "initial-state_shifts_in_r²SCAN_of_the_cell's_97_O_other_than_a_hydroxyl's": {"mean_change_from_the_perfect_film_of_the_12_within_4_Å_eV": 0.22, "greatest_eV": {"here": 0.99, "at_the_same_sites_in_the_perfect_film": 0.77}, "number_over_+0.8_eV": {"here": 1, "at_the_same_sites_in_the_perfect_film": 0}}, "rough_addition_to_the_shifts_beside_the_defect_if_it_were_alone,_with_no_background_or_free_carriers,_as_a_point_charge_in_the_film's_calculated_static_permittivity_eV": 0.18, "mean_seconds_for_one_hole_on_16_vCPUs,_with_the_last_two_starting_from_r²SCAN's_orbitals": {"the start in PBEsol": 360, "r²SCAN": 585, "LAK": 782, "HSE06": 3484}, "run_times": ["r²SCAN ground state, with core levels and field gradients, in VASP, 2 runs (168 to 169 atoms): 889 to 1,279 s each on 16 vCPUs (Intel Xeon).", "single points with a core hole in r²SCAN, then LAK, then HSE06, in VASP, 2 runs (169 atoms): 4,400 to 6,024 s each on 16 vCPUs (AMD EPYC).", "LAK ground state, with core levels and field gradients, in VASP (169 atoms): 965 s on 16 vCPUs (AMD EPYC).", "HSE06 ground state, with core levels and field gradients, in VASP (169 atoms): 4,001 s on 16 vCPUs (Intel Xeon)."]}